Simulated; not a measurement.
{"formula": "Si3P4", "space_group": "P-43m", "property": "orbital make-up of the electronic states", "method": {"name": "r²SCAN, with Löwdin's projections of the states", "program": "our DFT code", "known_error": "In our tests on 61 crystals, our DFT code and VASP agreed within 0.05 eV on a centre and 1 point on a share nine times in ten, but another choice of orbitals often changes a share by 10 to 60% of itself, and typically moves a centre by 0.1 eV, or by 0.3 for an early metal's d and 0.7 for a metal's p."}, "notes": ["Our DFT code projects the states on free atoms' orbitals, made orthogonal by Löwdin's method, and our own script averages over energy, so counts and shares are approximate.", "A shell's centre is the mean energy of the middle 80% of its filled states, over all its element's atoms, and its marks are the means around their 10% and 90% points. Its count includes its share of the bonds, so a formally empty shell has one too.", "Energies are from the valence-band top, and states are counted down to −17 eV. A shell may have gaps between its marks, so its centre is a mean and needn't be a level. Weight in a distant band can pull a mark far out, and the centre too.", "The shares of the highest filled and the lowest empty state are means over any states that are degenerate with them. Those within 0.3 eV can differ, since a flatter band nearby can outweigh that state."], "caution": "Some of these results are doubtful; see the notes after them.", "structure": {"cell": {"a": 5.083}, "sites": [["Si", "3c", 0, 0.5, 0.5], ["P", "4e", 0.2274, 0.2274, 0.2274]], "relaxed_in": "r²SCAN", "starting_structure": "a calculated one from the Alexandria database"}, "values": {"filled_shells": {"Si 3p": {"electrons_per_atom": 2.5, "centre_eV": null, "lower_mark_eV": null, "upper_mark_eV": -2.2}, "P 3p": {"electrons_per_atom": 3.7, "centre_eV": -3.55, "lower_mark_eV": -7.9, "upper_mark_eV": -0.7}}, "shares_within_0.3_eV_of_the_valence_band_top_percent": {"P 3p": 78, "Si 3p": 8, "the rest": 14}, "shares_within_0.3_eV_of_the_conduction_band_bottom_percent": {"P 3p": 34, "Si 3p": 21, "the rest": 44}, "shares_of_the_highest_filled_state_percent": {"P 3p": 83, "Si 3p": 3, "the rest": 13}, "shares_of_the_lowest_empty_state_percent": {"P 3p": 47, "the rest": 53}}, "ground_state": {"method": "r²SCAN", "program": "our DFT code", "energy_above_hull_meV_per_atom": 31, "magnetic_order": "none"}, "notes_on_the_results": {"notes": ["Part of Si 3p lies far down, among the s bands, which pull its lower mark down to −11.7 eV, and can pull its centre too, which comes out at −5.45 eV, so neither is given as a value.", "The rest of the states lies in shells that aren't named, such as most elements' outer s, or in no orbital, as between the atoms. At the conduction-band bottom it is so large that the named shells are a poor description.", "The remaining notes are on the crystal's structure and ground state.", "At its size, the gap in r²SCAN is typically 20 to 40% too narrow, by our tests, and can be under half the real one."]}, "run_times": {"this_property": ["Our DFT code, r²SCAN single point with density of states (7 atoms, 6×6×6 k-mesh, 11×11×11 k-mesh for the density of states): 12 s on 4 vCPUs (AMD EPYC)."]}}